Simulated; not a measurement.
{"formula": "GaAs", "space_group": "F-43m", "property": "a U for most anions' p and metals' d shells, and the gap", "method": {"name": "ACBN0, starting from the crystal as relaxed in r²SCAN", "program": "Octopus 16.4; Quantum ESPRESSO 7.5", "run_in": "PBEsol+U by ACBN0", "as_run": ["Octopus calculated a U, less its J, for each shell below, from its own orbitals and occupations by ACBN0, self-consistently in PBEsol, without spin or spin–orbit coupling and with no atom moved."], "by_quantity": ["band gap: PBEsol with ACBN0's U's"], "in_general": "ACBN0 gives most anions' p shells and most metals' filled or filling d shells a U, from their Hartree–Fock energy, self-consistently in PBEsol without spin–orbit coupling. Its orbitals aren't orthogonalised, which can change gaps by 1 eV. A magnet starts from its ground state's order, and its orbitals' states aren't searched. On 67 crystals, four magnetic, our tests missed measured gaps by 0.5 eV on average, and by up to 2.4. Octopus calculates the U's and the bands, and Quantum ESPRESSO checks the gap with the same U's. Our own scripts read the gaps from them."}, "notes": ["Octopus calculated a U, less its J, for each shell below, from its own orbitals and occupations by ACBN0, self-consistently in PBEsol, without spin or spin–orbit coupling and with no atom moved.", "Hubbard U: Ga 3d 19.90 and As 4p 3.58 eV. No other shell gets one. A state counts towards a U by its share on that shell, so the U is smaller, often by half, where the shell's band mixes with another.", "The band edges were sought on the k-mesh, and at the ground state's own edges and nearest valleys."], "structure": {"cell": {"a": 5.666}, "sites": [["Ga", "4a", 0, 0, 0], ["As", "4c", 0.25, 0.25, 0.25]], "relaxed_in": "r²SCAN", "starting_structure": "a measured one from the Crystallography Open Database"}, "values": {"band_gap_by_ACBN0_in_eV": 1.11, "mean_U_of_the_most_electronegative_anion's_p_shell_by_ACBN0_in_eV": 3.6}, "notes_on_the_results": {"notes": ["Band gap: those U's give 1.11 eV (Quantum ESPRESSO, which checks it, gives 1.13 eV). It is direct. In plain PBEsol, on the same structure, the gap is 0.38 eV."]}, "run_times": {"this_calculation": ["Octopus, PBEsol ACBN0 self-consistent DFT+U ground state with a second run without U (2 atoms, 4×4×4 k-mesh, 24×24×24 real-space grid): 47 s on 16 vCPUs (AMD EPYC)."]}}